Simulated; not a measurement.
{"formula": "AgSO4", "space_group": "P-1", "property": "altermagnetism and spin splitting", "method": {"name": "r²SCAN", "program": "dft", "known_error": "Its classing of a given order agreed with a second analysis for all 137 antiferromagnets in our tests, so it is as sure as the calculated order and structure."}, "notes": ["These values belong to the calculated collinear order, which may well not be the real one, and another order would have others.", "The remaining notes are on the crystal's structure and ground state.", "r²SCAN can choose the wrong magnetic order, or give one to a crystal that really has none."], "caution": "The crystal's structure or ground state is in some doubt; see the notes after the results.", "values": {"is_altermagnet": false, "largest_spin_moment_within_a_sphere_μB": 0.44}, "structure": {"cell": {"a": 4.683, "b": 4.774, "c": 8.202, "alpha": 74.15, "beta": 84.31, "gamma": 68.44}, "sites": [["Ag", "1a", 0, 0, 0], ["Ag", "1f", 0.5, 0, 0.5], ["S", "2i", 0.0832, 0.6058, 0.7408], ["O", "2i", 0.0935, 0.2827, 0.7611], ["O", "2i", 0.2262, 0.6156, 0.8916], ["O", "2i", 0.2376, 0.1692, 0.2704], ["O", "2i", 0.2556, 0.6756, 0.5839]], "relaxed_in": "r²SCAN", "starting_structure": "a calculated one from the Materials Project"}, "ground_state": {"method": "r²SCAN", "program": "dft", "energy_above_hull_meV_per_atom": 0, "magnetic_order": "antiferromagnetic"}, "notes_on_the_results": {"notes": ["In the calculated order, spins are parallel out to 4.52 Å, and opposed in all of the Ag1–Ag1 pairs at 4.68 Å and in all of the Ag2–Ag2 pairs at 4.68 Å. An element's sites are numbered as they come in the structure. The real crystal's pattern can be another.", "It isn't an altermagnet, since a translation takes one spin's atoms to the other's, which makes the two spins' bands the same at every k-point. None of the orders that were searched is one.", "The remaining notes are on the crystal's structure and ground state.", "Without a U, the gap in r²SCAN of a compound with moments on an open d shell can be several times too narrow."]}}